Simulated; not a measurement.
{"formula": "NaBe4SbO7", "space_group": "P6_3mc", "property": "surface energy and band edges", "of": {"face": "(1 1 -2 0)", "termination": "half a plane of Be2O4, with NaBe2SbO3 at 1.36 Å beneath it as cut"}, "method": {"name": "r²SCAN on a slab, with HSE06 for the band edges that are marked so", "program": "dft", "known_error": "In our tests on ten faces, ionisation energies were on average 0.4 eV off in HSE06 and 0.8 in r²SCAN, and up to 1.1 and 1.7 too low (MgO), and seven faces' affinities 0.3 and 0.4 eV off on average, and up to 0.9 and 1.2; the surface energy is untested."}, "notes": ["The band edges are the crystal's own, and leave out the face's states in the gap.", "The cut leaves half of one plane on each side, and a face that ends in a whole plane can have very different values.", "The cut breaks 14.4 Na–O (2.71 to 2.72 Å), 9.6 Be–O (1.63 to 1.65 Å) and 4.8 Sb–O (1.98 Å) bonds per nm², for the two new faces together.", "The slab is bare and stoichiometric. A learned potential (PET-OMat) chose its cut and starting positions, from which r²SCAN relaxed it, with its middle held. A reconstruction may have been missed.", "The values leave out spin–orbit coupling.", "The remaining notes are on the crystal's structure and ground state.", "The gap in r²SCAN is typically 20 to 30% too narrow, by our tests."], "structure": {"cell": {"a": 5.434, "c": 8.86}, "sites": [["Na", "2b", "1/3", "2/3", 0], ["Be", "2a", 0, 0, 0.0646], ["Be", "6c", 0.1657, 0.8343, 0.3125], ["Sb", "2b", "1/3", "2/3", 0.6254], ["O", "2a", 0, 0, 0.2504], ["O", "6c", 0.1614, 0.8386, 0.4972], ["O", "6c", 0.4954, 0.5046, 0.2544]], "relaxed_in": "r²SCAN", "starting_structure": "a measured one from the Crystallography Open Database", "slab": {"atoms": 156, "thickness_A": 16.3, "surface_cell": {"a": 8.86, "b": 9.41, "gamma": 90.0}}}, "values": {"surface_energy_J_per_m2": 1.88, "ionisation_energy_eV": 7.8, "electron_affinity_eV": 3.22, "ionisation_energy_hse06_eV": 8.63, "electron_affinity_hse06_eV": 2.91, "gap_at_face_eV": 2.15, "filled_surface_states_above_valence_top_eV": 1.24, "empty_surface_states_below_conduction_bottom_eV": 1.18, "tensile_surface_stress_averaged_over_directions_N_per_m": 0.0, "outer_atoms_move_out_from_slab_middle_A": {"O": -0.05, "Be": -0.17}}, "ground_state": {"method": "r²SCAN", "program": "dft", "energy_above_hull_meV_per_atom": 0, "magnetic_order": "none"}, "run_times": {"this_property": ["The learned potential PET-OMat, first guess at the structure, which DFT may not use (26 atoms): 10 s on 4 vCPUs (AMD EPYC).", "The learned potential PET-OMat, screening and relaxations of candidate slabs, 4 runs: from 3.2 min (at most 128 atoms, 1 face) to 9.4 min (at most 200 atoms, 6 faces) on 16 vCPUs (AMD EPYC), summing to 26 min.", "r²SCAN relaxation in a fixed cell, 7 runs (cell with vacuum): from 15 s (52 atoms, 9 k-points, 5 steps) to 64 s (156 atoms, 4 k-points, 7 steps) on 16 vCPUs (AMD EPYC), summing to 4.4 min.", "r²SCAN single point, 14 runs: from 15 s (26 atoms, 800 k-points) to 3.6 min (130 atoms, 70 k-points, cell with vacuum) on 16 vCPUs (AMD EPYC), summing to 11 min.", "r²SCAN single point, 4 runs: from 10 s (26 atoms, 48 k-points) to 27 s (52 atoms, 16 k-points, cell with vacuum) on 4 vCPUs (AMD EPYC), summing to 71 s.", "r²SCAN single point with band energies, 2 runs (cell with vacuum): 2.1 min (156 atoms, 9 k-points, bands at 14 k-points) and 2.2 min (130 atoms, 12 k-points, bands at 22 k-points) on 16 vCPUs (AMD EPYC).", "r²SCAN single point with band energies (26 atoms, 48 k-points, bands at 1 k-point): 11 s on 4 vCPUs (AMD EPYC).", "HSE06 single point, 4 runs: from 19 s (26 atoms, 48 k-points) to 2.0 min (104 atoms, 4 k-points, cell with vacuum) on 16 vCPUs (AMD EPYC), summing to 5.2 min.", "Together these used 14 vCPU-hours.", "These runs were for 4 cuts of its faces together."]}}